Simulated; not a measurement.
{"material": "amorphous Fe₅₅Co₃₄B₁₁", "nominal_atomic_percent": {"B": 11.0, "Co": 34.0, "Fe": 55.0}, "how_its_cells_were_made": "The learned potential PET-OMat-S 1.0 cooled 4 melts of about 100 atoms (starting temperature 2600 to 2700 K) at 70 to 75 K/ps, with its pressure corrected to DFT's, to 45% of their starting temperature, and then to 300 K in a few ps. VASP, in r²SCAN at one k-point, with collinear spin from a ferromagnetic start, then relaxed each glass's atoms and volume at 0 K. So fast a quench leaves more disorder than a real glass has, and the composition may really crystallise or unmix.", "cell": "Number 4 of 4. One cell's values scatter about the glass's.", "atoms_in_the_cell": {"B": 11, "Co": 35, "Fe": 56}, "structure": {"method": "A learned potential's quench, relaxed in r²SCAN by VASP.", "cubic_cell_side_angstrom": 10.378, "positions_angstrom": {"B": [[7.15, 8.23, 2.24], [7.08, 4.64, 6.24], [8.7, 8.94, 2.81], [8.57, 5.79, 1.25], [2.05, 6.13, 4.0], [9.71, 4.9, 2.27], [5.59, 5.18, 2.12], [3.79, 0.36, 7.66], [9.57, 1.73, 1.43], [9.48, 6.52, 5.11], [9.62, 1.04, 6.86]], "Co": [[9.44, 2.97, 2.89], [6.71, 6.61, 1.28], [2.16, 6.66, 9.56], [4.94, 5.49, 6.31], [5.39, 1.63, 7.87], [4.64, 2.8, 9.76], [3.65, 8.4, 10.34], [6.38, 0.47, 9.89], [7.43, 6.58, 5.62], [4.04, 7.45, 7.95], [1.0, 5.9, 5.77], [1.7, 10.22, 0.18], [3.41, 9.28, 6.31], [1.01, 1.25, 2.5], [9.78, 9.34, 6.96], [5.44, 9.41, 8.07], [7.79, 0.59, 7.87], [7.44, 2.66, 4.21], [5.95, 4.09, 7.92], [0.04, 0.24, 8.75], [7.4, 2.13, 1.56], [5.29, 9.05, 1.81], [0.9, 3.62, 1.46], [3.88, 4.27, 0.99], [7.15, 2.65, 9.27], [5.3, 3.24, 2.9], [2.32, 10.23, 4.34], [3.43, 1.64, 6.11], [1.59, 2.17, 4.65], [2.69, 3.44, 2.95], [0.12, 5.9, 0.52], [5.55, 7.21, 3.5], [0.59, 1.92, 10.34], [2.85, 7.81, 2.99], [0.03, 0.27, 4.9]], "Fe": [[9.79, 2.52, 5.37], [5.42, 7.95, 5.92], [9.9, 10.03, 0.92], [7.75, 2.68, 6.76], [8.19, 9.02, 9.2], [1.37, 3.41, 6.79], [8.68, 4.71, 4.34], [0.2, 5.43, 8.53], [4.4, 5.47, 9.2], [9.54, 4.69, 6.44], [3.31, 6.99, 5.42], [6.54, 4.65, 0.02], [7.51, 4.38, 2.29], [6.19, 0.87, 3.52], [4.09, 0.31, 9.84], [8.38, 6.51, 9.65], [1.18, 8.24, 5.02], [5.63, 0.25, 5.94], [3.1, 10.05, 1.99], [4.33, 6.61, 1.23], [0.74, 4.35, 3.96], [3.95, 5.43, 3.4], [2.03, 5.64, 1.86], [9.17, 8.54, 4.82], [2.81, 2.0, 0.94], [5.14, 1.39, 1.42], [4.45, 9.35, 4.08], [3.82, 1.54, 3.73], [9.05, 7.85, 1.1], [9.87, 2.67, 8.24], [8.14, 4.67, 8.29], [1.47, 7.99, 1.05], [6.51, 6.68, 7.96], [0.19, 6.72, 3.19], [1.48, 0.42, 6.73], [9.12, 3.81, 0.21], [8.14, 6.77, 3.3], [6.02, 8.08, 9.99], [0.13, 8.08, 9.38], [5.46, 2.94, 5.58], [7.44, 8.83, 6.75], [7.48, 10.02, 1.34], [6.95, 9.05, 4.17], [2.46, 9.34, 8.55], [2.02, 4.08, 9.64], [3.1, 4.21, 5.24], [2.33, 1.68, 8.7], [8.84, 0.63, 3.17], [8.67, 1.2, 10.04], [2.62, 5.56, 7.48], [8.06, 0.51, 5.42], [3.75, 3.48, 7.62], [0.52, 9.24, 2.91], [6.18, 4.98, 4.28], [1.43, 7.68, 7.32], [9.18, 7.08, 7.3]]}}, "density": {"method": "The volume that VASP's r²SCAN gave after the learned potential's quench.", "known_error": "Against 31 measured amorphous metals it was 3% high on average, and its root-mean-square error in a change was 9%.", "g_per_cm3": 7.89}}